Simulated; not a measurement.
{"formula": "Y2Pt3Cu", "space_group": "P6_3/mmc", "property": "plasma frequency and Fermi velocity", "method": {"name": "r²SCAN", "program": "The DFT code and BoltzTraP2 26.3.1", "known_error": "In our tests on 28 metals, its plasma frequencies missed the measured ones by 13% in the median and were mostly too high, most of all in the magnets Fe and FeSn, at 1.7 and 2.6 times the measured."}, "notes": ["BoltzTraP2 interpolated the bands from 1296 irreducible k-points. The sums over the Fermi surface are at 300 K, without spin–orbit coupling. The plasma frequency is Drude's, unscreened. All electrons are taken to have one mean free path λ, which isn't calculated. Correlations that make electrons heavier are left out."], "structure": {"cell": {"a": 5.496, "c": 8.288}, "sites": [["Y", "4f", "1/3", "2/3", 0.058], ["Pt", "6h", 0.8338, 0.6676, 0.25], ["Cu", "2a", 0, 0, 0]], "relaxed_in": "r²SCAN", "starting_structure": "a calculated one from the Alexandria database"}, "values": {"plasma_frequency_eV": 3.27, "rms_fermi_velocity_1e5_m_per_s": 4.36, "resistivity_times_mean_free_path_1e-16_ohm_m2": 21.7, "lowest_plasma_frequency_eV": 2.74, "highest_plasma_frequency_eV": 4.13, "resistivity_times_mean_free_path_along_best_axis_1e-16_ohm_m2": 13.6, "resistivity_times_mean_free_path_along_worst_axis_1e-16_ohm_m2": 30.8}, "ground_state": {"method": "r²SCAN", "program": "dft", "energy_above_hull_meV_per_atom": 24, "magnetic_order": "none"}, "notes_on_the_results": {"notes": ["The plasma frequency is 2.74 eV in the ab plane and 4.13 along c, with a root mean square of 3.27. On their own k-mesh, these sums have 0.39 states per eV and atom at the Fermi level.", "The resistivity times λ is 30.8 × 10⁻¹⁶ Ω m² in the ab plane and 13.6 along c, with a harmonic mean of 21.7."]}, "run_times": {"this_property": ["r²SCAN single point with band energies (12 atoms, 245 k-points, bands at 48 k-points): 24 s on 4 vCPUs (AMD EPYC).", "r²SCAN single point with band energies, 9 runs (12 atoms, 245 k-points): from 11 s (bands at 95 k-points) to 28 s (bands at 320 k-points) on 16 vCPUs (AMD EPYC), summing to 3.2 min.", "BoltzTraP2, band interpolation and Boltzmann transport, 5 runs (12 atoms, 12 bands): from 5 s (95 irreducible k-points) to 23 s (1,296 irreducible k-points) on 4 vCPUs (AMD EPYC), summing to 49 s.", "Together these used 56 vCPU-minutes."]}}